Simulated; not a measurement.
{"formula": "Na3Mn2InSe6", "space_group": "C2/m", "property": "plasma frequency and Fermi velocity", "method": {"name": "r²SCAN", "program": "The DFT code and BoltzTraP2 26.3.1", "known_error": "In our tests on 28 metals, its plasma frequencies missed the measured ones by 13% in the median and were mostly too high, most of all in the magnets Fe and FeSn, at 1.7 and 2.6 times the measured."}, "notes": ["BoltzTraP2 interpolated the bands from 1791 irreducible k-points. The sums over the Fermi surface are at 300 K, without spin–orbit coupling. The plasma frequency is Drude's, unscreened. All electrons are taken to have one mean free path λ, which isn't calculated. Correlations that make electrons heavier are left out.", "These are the figures of the magnetic order that is given, and can change much with that order.", "The remaining notes are on the crystal's structure and ground state.", "Without a U, r²SCAN can turn an insulating sulfide or selenide with moments into a metal, as r²SCAN did GaV₄S₈ in our tests, though most such metals had no gap in HSE06 either.", "r²SCAN can give a metal moments that are too large, or that the real one lacks, and can choose the wrong order."], "values": {"plasma_frequency_eV": 1.5, "rms_fermi_velocity_1e5_m_per_s": 2.21, "resistivity_times_mean_free_path_1e-16_ohm_m2": 52.0, "lowest_plasma_frequency_eV": 1.03, "highest_plasma_frequency_eV": 1.69, "resistivity_times_mean_free_path_along_best_axis_1e-16_ohm_m2": 42.2, "resistivity_times_mean_free_path_along_worst_axis_1e-16_ohm_m2": 91.8, "spin_polarisation_of_current_percent": 100}, "structure": {"cell": {"a": 6.685, "b": 11.582, "c": 7.279, "beta": 107.89}, "sites": [["Na", "2a", 0, 0, 0], ["Na", "4g", 0, 0.3365, 0], ["Mn", "4h", 0, 0.1668, 0.5], ["In", "2d", 0, 0.5, 0.5], ["Se", "4i", 0.2243, 0, 0.7124], ["Se", "8j", 0.2448, 0.3267, 0.7121]], "relaxed_in": "r²SCAN", "starting_structure": "a calculated one from the Alexandria database"}, "ground_state": {"method": "r²SCAN", "program": "dft", "energy_above_hull_meV_per_atom": 17, "magnetic_order": "ferromagnetic"}, "notes_on_the_results": {"notes": ["The plasma frequency is 1.69 eV along b, 1.68 along a and 1.03 normal to the ab plane, with a root mean square of 1.50.", "The resistivity times λ is 42.2 × 10⁻¹⁶ Ω m² along a, 43.3 along b and 91.8 normal to the ab plane, with a harmonic mean of 52.0.", "The mean plasma frequency is 1.50 eV for the majority spin and 0.00 eV for the minority spin, which add in squares. In these sums the two spins have 0.39 and 0.00 states per eV and atom. With one relaxation time, the current's spin polarisation is 100%, in favour of the majority spin."]}, "run_times": {"this_property": ["r²SCAN single point with band energies, 9 runs (12 atoms, 480 k-points, spin-polarised): from 51 s (bands at 320 k-points) to 2.4 min (bands at 597 k-points) on 16 vCPUs, summing to 14 min.", "BoltzTraP2, band interpolation and Boltzmann transport, 4 runs (12 atoms, 4 bands): from 3 s (597 irreducible k-points) to 12 s (1,791 irreducible k-points) on 4 vCPUs, summing to 23 s.", "Together these used 3.8 vCPU-hours."]}}